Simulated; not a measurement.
{"formula": "La2CoSn4", "space_group": "Amm2", "property": "magnetic moments under pressure", "method": {"name": "r²SCAN, from cells of slightly less and more volume with the shape and atoms relaxed, at 0 K", "program": "dft", "known_error": "In our tests of r²SCAN on three strongly magnetic metals, the net moment's fall with pressure was within 12% of the measured one in two of them, but three times too small in YFe₂, and in 29 crystals whose d ln m/d ln V was 1 or more, another meta-GGA found no magnetic order in half, and typically differed by a factor of two in the rest."}, "notes": ["The values leave out spin–orbit coupling.", "The remaining notes are on the crystal's structure and ground state.", "r²SCAN puts the magnetic metals Cr, Fe and Co too low in energy beside many of their compounds, so one that has been made can seem unstable, most of all where that element is among its competing phases.", "r²SCAN can give a metal moments that are too large, or that the real one lacks, and can choose the wrong order."], "caution": "The crystal's structure or ground state is in some doubt; see the notes after the results.", "structure": {"cell": {"a": 4.536, "b": 4.572, "c": 17.931}, "sites": [["La", "2a", 0, 0, 0], ["La", "2b", 0.5, 0, 0.211], ["Co", "2a", 0, 0, 0.7958], ["Sn", "2a", 0, 0, 0.3623], ["Sn", "2a", 0, 0, 0.6541], ["Sn", "2b", 0.5, 0, 0.551], ["Sn", "2b", 0.5, 0, 0.8605]], "relaxed_in": "r²SCAN", "starting_structure": "a calculated one from the Materials Project"}, "values": {"log_moment_slope_with_log_volume": 2.65, "hydrostatic_bulk_modulus_GPa": 56.6}, "ground_state": {"method": "r²SCAN", "program": "dft", "energy_above_hull_meV_per_atom": 6, "magnetic_order": "antiferromagnetic"}, "notes_on_the_results": {"notes": ["With 2% less and more volume (steps of 0.02 in ln V), and the shape and atoms relaxed, in the same magnetic order, the pressure changes by +1.16 and −1.10 GPa, which is a bulk modulus of 56.6 GPa. Each 1% of volume changes a by 0.19%, b by 0.22% and c by 0.59%.", "The integral of the spin density's size, which is 0.26 μB per atom, changes by −6.04% when squeezed and by +4.55% when stretched, so d ln m/d ln V is 2.65.", "The remaining notes are on the crystal's structure and ground state.", "In its magnetic order, a distortion shifts atoms by up to 0.03 Å, which is averaged out in the structure that is given."]}, "run_times": {"this_property": ["r²SCAN relaxation in a fixed cell, 9 runs (14 atoms, 252 k-points, spin-polarised): from 91 s (3 steps) to 2.7 min (5 steps) on 16 vCPUs (AMD EPYC), summing to 19 min."]}}